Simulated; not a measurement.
{"formula": "Co2NiPtN", "space_group": "P4/mmm", "property": "magnetic ground state among collinear orders", "method": {"name": "r²SCAN", "program": "dft", "known_error": "On metals of V to Ni other than oxides and halides in our tests, it told rightly whether a magnet has a net moment or is an antiferromagnet in 82 of 96, made strong magnets' net moments 14% too large on average, and gave moments to 13 of 22 that have no magnetic order. Its competing phases and elements may have used any of our builds. Put on one zero, their energies agreed within 0.13 meV per atom in nine of ten, but about one magnetic run in fifty ended in another state."}, "notes": ["The moments are spins alone, and a site's is that within a sphere whose radius is about 0.4 of its atom's shortest bond.", "The values with spin–orbit coupling rest on a further run, with no atom moved and the spins started along c. All the others leave it out.", "Moments that are too large can reverse the polarisation's sign, as they do in iron.", "In our tests r²SCAN made most magnetic metals' net moments too large, a few by over half. A weak moment can be several times too large, and even a large one may not be real."], "caution": "Some of these results are doubtful; see the notes after them.", "structure": {"cell": {"a": 3.773, "c": 3.834}, "sites": [["Co", "2e", 0, 0.5, 0.5], ["Ni", "1a", 0, 0, 0], ["Pt", "1c", 0.5, 0.5, 0], ["N", "1b", 0, 0, 0.5]], "relaxed_in": "r²SCAN", "starting_structure": "a calculated one from the Alexandria database"}, "values": {"magnetic_order": "ferromagnetic", "kind_of_order_is_decided_in_this_method": true, "net_moment_μB_per_formula_unit": 4.54, "magnetisation_T": 0.97, "site_moments_μB": {"Co": 1.77, "Ni": 0.54, "Pt": 0.3, "N": 0.11}, "spin_polarisation_at_fermi_level_percent": -81, "with_spin_orbit": {"sizes_of_spin_moments_μB": {"Co": 1.76, "Ni": 0.51, "Pt": 0.3}, "net_spin_moment_μB_per_formula_unit": 4.49}, "without_it_on_the_same_k_points": {"sizes_of_spin_moments_μB": {"Co": 1.78, "Ni": 0.53, "Pt": 0.3}, "net_spin_moment_μB_per_formula_unit": 4.54}, "list_of_orders": [{"order": "parallel spins", "energy_meV_per_magnetic_atom": 0}, {"order": "spins opposed in none of the Co–Co pairs at 2.67 Å, none of the bridged Co–Co pairs at 3.77 Å and all of the Co–Co pairs at 3.83 Å", "energy_meV_per_magnetic_atom": 13.7}, {"order": "spins opposed in none of the Co–Co pairs at 2.67 Å, none of the bridged Co–Co pairs at 3.77 Å and half of the Co–Co pairs at 3.83 Å", "energy_meV_per_magnetic_atom": 15.6}, {"order": "spins opposed in half of the Co–Co pairs at 2.67 Å, all of the bridged Co–Co pairs at 3.77 Å and none of the Co–Co pairs at 3.83 Å", "energy_meV_per_magnetic_atom": 64}]}, "ground_state": {"method": "r²SCAN", "program": "dft", "energy_above_hull_meV_per_atom": 75}, "notes_on_the_results": {"notes": ["By their coarse meshes of k-points, the list's energies can be several meV off.", "The polarisation is averaged over about 0.1 eV, and is negative since it favours the minority spin.", "The pairs that N bridges at over 140° are Co–N–Co at 3.77 Å (180°); and Ni–N–Ni at 3.83 Å (180°).", "This is the lowest state found from 11 collinear starts. The list's distances and energies, per Co or Ni atom, are from rougher runs with fewer k-points, on the structure relaxed from parallel spins. With the two compared states relaxed and with the full k-points, the best other state of short period lies 11.4 meV per Co or Ni atom higher. An order that turns over less often, as with two layers up and two down, or unevenly, as with one spin in four, lies closer to parallel spins, at +8.7 meV per Co or Ni atom with the full k-points, but isn't counted as the best other state. The list leaves out further states, from +89 up."]}}